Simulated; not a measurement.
{"formula": "CaLaO2(O2)", "space_group": "Cm", "property": "band gap and magnetic moments under pressure", "method": {"name": "r²SCAN, from cells of slightly less and more volume with the shape and atoms relaxed, at 0 K", "program": "dft", "known_error": "In our tests of r²SCAN on nine mostly stiff crystals without moments, the gap's dE/d ln V was on average 1.0 eV from the measured one and its dE/dP 7 meV per GPa, though a soft crystal's error per GPa can be many times that, and those tests say nothing of a magnet's slopes."}, "notes": ["The remaining notes are on the crystal's structure and ground state.", "Where the moments lie on non-metals, the gap in r²SCAN can be far narrower than a hybrid functional's.", "r²SCAN can choose the wrong magnetic order, or give one to a crystal that really has none."], "caution": "The crystal's structure or ground state is in some doubt; see the notes after the results.", "structure": {"cell": {"a": 6.742, "b": 4.083, "c": 6.808, "beta": 99.55}, "sites": [["Ca", "2a", 0, 0, 0], ["La", "2a", 0.4094, 0, 0.4106], ["O", "2a", 0.0583, 0, 0.3538], ["O", "2a", 0.3554, 0, 0.0703], ["O", "2a", 0.6541, 0, 0.7702], ["O", "2a", 0.7945, 0, 0.6524]], "relaxed_in": "r²SCAN", "starting_structure": "a calculated one from the Alexandria database"}, "values": {"gap_slope_with_pressure_meV_per_GPa": -59.4, "gap_slope_with_log_volume_eV": 3.57, "least_direct_gap_slope_with_log_volume_eV": 4.56, "log_moment_slope_with_log_volume": 0.06, "hydrostatic_bulk_modulus_GPa": 60.2}, "ground_state": {"method": "r²SCAN", "program": "dft", "energy_above_hull_meV_per_atom": 113, "band_gap_eV": 0.19, "magnetic_order": "ferromagnetic", "kind_of_order_is_decided_in_this_method": false}, "notes_on_the_results": {"notes": ["With 1% less and more volume (steps of 0.01 in ln V), and the shape and atoms relaxed, in the same magnetic order, the pressure changes by +0.62 and −0.58 GPa, which is a bulk modulus of 60.2 GPa. Each 1% of volume changes a by 0.15%, b by 0.23% and c by 0.69%, and the angles too.", "The r²SCAN gap changes by −36 meV when squeezed and by +36 meV when stretched, so dE/d ln V is 3.57 eV and dE/dP is −59.4 meV per GPa.", "The least direct gap changes by −45 meV when squeezed and by +46 meV when stretched, so its dE/d ln V is 4.56 eV and its dE/dP is −75.8 meV per GPa.", "The integral of the spin density's size, which is 0.18 μB per atom, changes by −0.06% when squeezed and by +0.06% when stretched, so d ln m/d ln V is 0.06. The net moment doesn't change.", "The remaining notes are on the crystal's structure and ground state.", "The magnetic order is undecided, since the lowest states are too close to rank with confidence.", "The gap depends on the order: in r²SCAN and on the same k-points, another state, with opposed spins and no net moment, has a gap that is 0.18 eV wider."]}, "run_times": {"this_property": ["r²SCAN relaxation in a fixed cell, 9 runs (6 atoms, 486 k-points, spin-polarised): from 14 s (2 steps) to 28 s (6 steps) on 16 vCPUs (AMD EPYC), summing to 3.0 min.", "r²SCAN single point with band energies, 3 runs (6 atoms, 486 k-points, spin-polarised): from 18 s (bands at 347 k-points) to 21 s (bands at 320 k-points) on 16 vCPUs (AMD EPYC), summing to 59 s.", "Together these used 64 vCPU-minutes."]}}